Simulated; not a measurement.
{"formula": "MgCoIO6", "space_group": "P312", "property": "refractive index and optical absorption", "method": {"name": "r²SCAN by independent particles, moved to HSE06's gap, without excitons, local fields, phonons or spin–orbit coupling", "program": "dft"}, "notes": ["If p, d or f levels of I form a band edge, spin–orbit coupling mixes them, which can brighten a weak or forbidden transition, though not one that parity forbids.", "The onsets share the error of HSE06's gap. In our tests on eight compounds of Cr, Fe, Co or Ni without moments, HSE06's gap was always wider than the measured one, by 0.5 to 2.3 eV, about as much as it lay above plain r²SCAN's.", "Coordinates of k are in the reciprocal axes of the conventional cell.", "The remaining notes are on the crystal's structure and ground state.", "The gap in r²SCAN is typically 20 to 30% too narrow, by our tests."], "caution": "Some of these results are doubtful; see the notes after them.", "values": {"refractive_index_at_long_wavelengths": 2.01, "electronic_permittivity": 4.03, "refractive_index_at_589_nm": 2.05, "refractive_index_at_589_nm_by_polarisation": {"across c": 2.12, "along c": 1.91}, "birefringence_at_long_wavelengths": 0.189, "birefringence_at_589_nm": 0.211, "abbe_number": 31, "onset_of_direct_absorption_at_1_per_μm_eV": 4.6, "onset_above_band_gap_eV": 0.73, "onset_of_direct_absorption_at_10_per_μm_eV": 4.77, "direct_absorption_at_589_nm_per_μm": 0, "efficiency_of_an_ideal_solar_cell_0.5_μm_thick_by_direct_absorption_percent": 0.0}, "structure": {"cell": {"a": 4.905, "c": 4.544}, "sites": [["Mg", "1a", 0, 0, 0], ["Co", "1d", "1/3", "2/3", 0.5], ["I", "1f", "2/3", "1/3", 0.5], ["O", "6l", 0.3566, 0.0005, 0.7282]], "relaxed_in": "r²SCAN", "starting_structure": "a calculated one, made by putting other elements into a structure from the Materials Project or the Crystallography Open Database and relaxing it with the learned potential PET-OMat"}, "ground_state": {"method": "r²SCAN", "program": "dft", "energy_above_hull_meV_per_atom": 0, "magnetic_order": "none"}, "notes_on_the_results": {"notes": ["The shift to HSE06's gap, of 2.11 eV, is probably set by d or f levels. It would then be false for the other transitions, and this spectrum far from the real one.", "Every transition is moved up by 2.11 eV, which makes the least direct gap 4.37 eV, as in HSE06. The band gap in HSE06 is 3.87 eV, and without phonons nothing is absorbed between the two.", "The transition across r²SCAN's least direct gap, at a point near k = (0.67, −0.33, 0.48), is weak: its Kane energy 2|p|²/m is 0.01 eV, as a mean over polarisations (0.02 across c and 0.00 along c). No transition at that point up to 3.0 eV higher has a mean Kane energy of 1 eV.", "The polarisations' onsets lie close together: their spread, from where one reaches 1 per μm to where all do, is 0.06 eV.", "Up to 11 eV, the mean ε₂, smoothed by 0.1 eV, has 5 peaks, of which the lowest in energy and the most prominent are 2.9 at 5.3 eV, 3.4 at 6.5 eV, 6.2 at 7.5 eV and 4.3 at 8.6 eV.", "If this gap lies between the filled and the empty d levels of Co, HSE06 may overstate it, since in pyrite it sets such levels over 1 eV farther apart than GW does (Zhang and Jiang, 2021, Front. Chem. 9, 747972). The onsets would then be too high, and the index too low."], "on_the_method": {"known_error": "In our test on pyrite, in which so large a shift was set by d levels, this method put the edge of absorption over 1 eV too high."}}, "run_times": {"this_property": ["HSE06 single point with band energies (9 atoms, 5×5×5 k-mesh, bands at 7 k-points): 15 s on 16 vCPUs (AMD EPYC).", "r²SCAN single point with independent-particle optics (9 atoms, 6×6×6 k-mesh, 69 bands, k·p interpolation between the k-points): 49 s on 4 vCPUs (Intel Xeon).", "r²SCAN single point with independent-particle optics (9 atoms, 6×6×6 k-mesh, 1 k-point for the optics, 18 empty bands): 23 s on 4 vCPUs (Intel Xeon).", "Together these used 8.8 vCPU-minutes."]}}